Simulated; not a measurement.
{"formula": "Ti4AgIn5", "space_group": "P4/mmm", "property": "Bader charges", "method": {"name": "r²SCAN, with Bader's analysis of the density", "program": "our DFT code", "known_error": "In our tests on over 100 crystals, our DFT code's and VASP's mean charges of an element differed by 0.01 e in the median, and by about 0.3 e at most, in perchlorates, where our DFT code's match a calculation with all the electrons."}, "notes": ["Sites are numbered by element in the order of the structure's list, and are given only where an element's atoms differ by 0.05 e or more.", "A Bader charge is not an oxidation state: in a salt it's usually smaller, and in an alloy it also counts how the atoms share the space.", "Our own script averages the atoms' charges, and gives any maximum of the density on a bond between two like atoms of a non-metal or metalloid to those atoms.", "Electrons between the atoms, as in an electride, count as an atom's unless the density has a maximum there."], "caution": "The crystal's structure or ground state is in some doubt; see the notes after the results.", "values": {"mean_charges_e": {"Ti": 0.85, "Ag": -0.25, "In": -0.63}, "charges_of_unlike_sites_e": {"In1": -0.86, "In2": -0.29, "In3": -0.86}, "mean_basin_volumes_Å3": {"Ti": 14.0, "Ag": 19.3, "In": 23.4}}, "structure": {"cell": {"a": 3.004, "c": 21.314}, "sites": [["Ti", "2g", 0, 0, 0.1996], ["Ti", "2g", 0, 0, 0.3994], ["Ag", "1a", 0, 0, 0], ["In", "1d", 0.5, 0.5, 0.5], ["In", "2h", 0.5, 0.5, 0.101], ["In", "2h", 0.5, 0.5, 0.2998]], "relaxed_in": "r²SCAN", "starting_structure": "a calculated one from the Alexandria database"}, "ground_state": {"method": "r²SCAN", "program": "our DFT code", "energy_above_hull_meV_per_atom": 27, "magnetic_order": "antiferromagnetic"}, "repeats": [{"of": "Bader's analysis", "report": ["VASP has no result, since this run didn't finish."]}], "notes_on_the_results": {"notes": ["The remaining notes are on the crystal's structure and ground state.", "Only some starts reach its moments, and DFT often gives such a metal moments that the real one lacks, so this one's may not be real."]}, "run_times": {"this_property": ["Our DFT code, r²SCAN single point with Bader charges (20 atoms, 256 k-points, spin-polarised): 76 s on 16 vCPUs (AMD EPYC)."]}}